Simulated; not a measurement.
{"material": "amorphous Ge₂₇Se₄₅Te₂₈", "nominal_atomic_percent": {"Ge": 27.0, "Se": 45.0, "Te": 28.0}, "how_its_cells_were_made": "A learned potential (a NEP) cooled 6 melts of about 100 atoms (starting temperature 1200 K) at 0.7 K/ps, under 0.3 GPa, and another, PET-MAD, annealed them. VASP, in r²SCAN+rVV10 without spin, then relaxed each glass's atoms and volume at 0 K. The melts were cooled under a load, which was chosen to bring six trial glasses near their measured densities. So fast a quench leaves more disorder than a real glass has, and the composition may really crystallise or unmix.", "cells": 6, "density": {"method": "The volume that VASP's r²SCAN+rVV10 gave after the learned potential's quench.", "known_error": "It was about 4% under the measured density in 32 chalcogenide glasses and films.", "g_per_cm3": 4.63}, "thermal_conductivity": {"method": "Calculated by the harmonic theory of Allen and Feldman, in r²SCAN+rVV10 without spin, by our plane-wave PAW DFT code. That relaxed each cell's atoms again at its volume, to 0.003 eV/Å, and found its force constants by perturbation theory, at 300 eV and Γ. They were interpolated to 4×4×4 wavevectors, with the long-ranged forces of the Born charges. A mode's diffusivity sums its couplings to the others by the heat flux, and we gave that sum's delta function a Gaussian's standard deviation of 0.34 to 0.35 meV, which is four spacings of the lower half of the modes. The modes have Bose–Einstein statistics, and the structure is frozen at every temperature. Anharmonicity, the long free paths of sound waves, any electrons' heat and a film's interfaces are left out.", "known_error": "It usually reads low, and it failed its check on changes. For about 35 chalcogenide glasses and films at room temperature, it gave a median of about 0.75 of the measured value, and 0.6 to 1.15 for eight in ten. Most bulk selenides read about 0.7, as did Ge₂Sb₂Te₅, the best-measured film, while one laboratory's films and two Te-rich glasses mostly read high. It followed the changes among bulk Ge–Ga–Se glasses, but among like tellurides it did worse than assuming none. Other temperatures are unchecked, and many such glasses soften or crystallise below 600 K.", "numerical_tests": "In tests on about ten chalcogenide cells, another k-point moved the value at 300 K by up to 4%, and the recommended 500 eV by about 1% at most. Leaving out the Born charges' forces lowered it by 2 to 6%. VASP's force constants, with our own sum, gave 7% more in one cell. Twice the atoms moved GeSe₂'s by −1 ± 3%.", "at_300_k_w_per_m_k": 0.128, "its_standard_error_over_the_cells": 0.002, "by_cell_at_300_k_w_per_m_k": {"1": 0.131, "2": 0.124, "3": 0.124, "4": 0.134, "5": 0.128, "6": 0.13}, "thermal_diffusivity_at_300_k_mm2_per_s": 0.106, "by_temperature_w_per_m_k": {"100 K": 0.117, "150 K": 0.123, "200 K": 0.126, "250 K": 0.128, "300 K": 0.128, "400 K": 0.129, "500 K": 0.13, "600 K": 0.13}}, "minimum_thermal_conductivity": {"method": "Cahill and Pohl's formula, for comparison, with the speeds of sound from Voigt's averages of VASP's r²SCAN+rVV10 elastic constants. For those a learned potential proposed how the ions follow a strain.", "known_error": "It reads high. For about 35 chalcogenides, the value at 300 K was a median 1.3 times the measured one, and 1.1 to 2.1 for eight in ten. Such cells' Young's moduli average about 14% under the measured ones, so the speeds are probably a little low.", "longitudinal_and_transverse_speeds_km_per_s": [2.11, 1.13], "at_300_k_w_per_m_k": 0.24, "at_high_temperature_w_per_m_k": 0.24}, "thermodynamics": {"method": "Our harmonic sums over the same r²SCAN+rVV10 modes of our DFT code, at constant volume.", "known_error": "They weren't checked against measurements. They leave out anharmonicity, expansion, the glass transition and the configurational entropy.", "heat_capacity_j_per_g_k": {"100 K": 0.196, "150 K": 0.23, "200 K": 0.247, "250 K": 0.256, "300 K": 0.261, "400 K": 0.267, "500 K": 0.27, "600 K": 0.271}, "vibrational_entropy_at_300_k_j_per_k_and_mole_of_atoms": 43.0, "zero_point_energy_mev_per_atom": 25.4}, "vibrations": {"method": "Our sums over the same harmonic r²SCAN+rVV10 modes and Allen–Feldman diffusivities of our DFT code, with the cells pooled. A participation ratio is 1 where all atoms share a mode's energy equally.", "known_error": "They weren't checked against measurements. In four cells of various glasses, VASP's wavenumbers agreed within about 5 cm⁻¹ (root mean square). So small a cell describes the lowest band poorly, and overstates a localised mode's participation ratio.", "columns": ["per cent of the modes", "their mean diffusivity in mm²/s", "per cent of the conductivity at 300 K", "their mean participation ratio at Γ", "per cent of the infrared intensity at Γ, by the Born charges of every cell"], "by_wavenumber_per_cm": {"0 to 20": [3.4, 0.413, 13.9, 0.39, 0.2], "20 to 40": [9.9, 0.262, 25.5, 0.4, 1.2], "40 to 60": [11.5, 0.186, 21.1, 0.42, 1.8], "60 to 80": [12.3, 0.139, 16.8, 0.44, 2.5], "80 to 100": [10.8, 0.092, 9.6, 0.39, 3.4], "100 to 120": [6.3, 0.063, 3.8, 0.3, 2.6], "120 to 140": [4.1, 0.043, 1.7, 0.21, 2.8], "140 to 160": [2.8, 0.01, 0.3, 0.09, 2.5], "160 to 180": [5.6, 0.016, 0.8, 0.12, 4.3], "180 to 200": [4.5, 0.012, 0.5, 0.1, 3.9], "200 to 220": [4.1, 0.009, 0.3, 0.07, 5.9], "220 to 240": [4.8, 0.013, 0.5, 0.08, 12.0], "240 to 260": [5.7, 0.041, 2.0, 0.14, 27.9], "260 to 280": [5.6, 0.033, 1.6, 0.15, 14.2], "280 to 300": [5.5, 0.025, 1.2, 0.13, 9.8], "300 to 320": [2.8, 0.014, 0.3, 0.09, 5.0], "320 to 340": [0.2, 0.001, 0.0, 0.05, 0.1]}}, "dielectric_response": {"method": "Perturbation theory in r²SCAN+rVV10 by our DFT code, on one shifted k-point, with the ions' part from the harmonic modes at Γ. One soft mode can dominate that part in a cell, so these are medians over every cell.", "known_error": "These weren't checked against measurements, and defect levels in a quenched cell's gap can inflate them. In 99 chalcogenide cells the electronic constant was a median 6% above that of a method in VASP, and the static one 9%. In cells 1, 3, 4 and 5, the program warned that the k-points may be too few for this response.", "electronic_dielectric_constant": 8.34, "static_dielectric_constant": 12.5, "mean_born_charges_e": {"Ge": 2.35, "Se": -1.36, "Te": -0.08}}, "run_times": ["r²SCAN+rVV10 relaxation, perturbation theory with a field and Allen–Feldman sums in our DFT code, 6 runs (100 atoms): 1,099 to 2,903 s each on 16 vCPUs (AMD EPYC)."]}